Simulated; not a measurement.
{"formula": "Li2GeO3", "space_group": "Cmc2_1", "property": "point defect", "of": {"defect": "Ge on Li's site"}, "method": {"name": "r²SCAN supercell at one k-point, searched from several starting structures in PBEsol, corrected for its size, and set against HSE06's band edges", "program": "VASP 6.6.1, with our DFT code for the band edges and the permittivity, and pydefect 0.10.1 for the correction"}, "notes": ["Charges from +3 to +1 were calculated, in a supercell of 72 atoms whose images lie 9.6 Å apart. There, at one mean-value k-point, away from Γ, VASP relaxed eleven defect structures with PBEsol, and then, with r²SCAN, the best at each charge that the defect held. A relaxation stops, often at its first step in the second functional, once it is predicted to gain under 4 meV more in the first or 8 meV in the second, and that gain is counted. One that runs out of steps may have up to 50 meV left. The size correction (after Kumagai and Oba) uses a static permittivity of 5.8 to 7.5 by axis.", "The remaining notes are on the crystal's structure and ground state.", "The gap in r²SCAN is typically 20 to 30% too narrow, by our tests."], "caution": "Some of these results are doubtful; see the notes after them.", "structure": {"cell": {"a": 9.583, "b": 5.449, "c": 4.852}, "sites": [["Li", "8b", 0.1755, 0.158, 0], ["Ge", "4a", 0, 0.3209, 0.4912], ["O", "4a", 0, 0.3655, 0.8621], ["O", "8b", 0.1532, 0.1813, 0.3974]], "relaxed_in": "r²SCAN", "starting_structure": "a measured one from the Crystallography Open Database"}, "values": {"host_band_gap_eV": 5.67, "stable_charges": [3, 1], "further_charges_may_be_stable": true, "transition_levels": [{"charges": "+3/+1", "above_valence_band_eV": 2.38, "below_conduction_band_eV": 3.29}], "formation_energy_with_fermi_level_at_valence_band_top_eV": {"+3": -6.28, "+2": -3.69, "+1": -1.51}, "formation_energy_with_fermi_level_in_mid_gap_eV": 1.32, "growth_for_these_energies": {"favours_the_defect": "most", "chemical_potentials_from_elements_at_0_K_eV": {"Ge": 0.0, "Li": -2.28}, "in_equilibrium_with": ["elemental Ge", "solid Li₄Ge₅O₁₂ from the Materials Project"]}, "opposite_growth": {"chemical_potentials_from_elements_at_0_K_eV": {"Ge": -4.0, "Li": -2.73}, "in_equilibrium_with": ["O₂ gas at 1000 K and 1 bar", "solid Li₄GeO₄ from the Materials Project"], "adds_to_formation_energy_eV": 3.55}, "capture_of_a_carrier": {"charge_before": 3, "captures": "electron", "zero_phonon_line_eV": 3.08, "relaxation_energy_eV": 1.19, "mean_phonon_energy_meV": 41, "huang_rhys_factor": 28.9, "classical_barrier_to_nonradiative_capture_eV": 0.75, "emission_peak_if_radiative_eV": 1.89, "emission_width_at_300_K_eV": 0.64}}, "ground_state": {"method": "r²SCAN", "program": "our DFT code", "energy_above_hull_meV_per_atom": 5, "magnetic_order": "none"}, "notes_on_the_results": {"notes": ["Aligned by the mean electrostatic potential, HSE06's valence-band top lies 0.84 eV below r²SCAN's, and its conduction-band bottom 0.35 eV above r²SCAN's, whose gap is 4.48 eV with the supercell's settings. Unless it is said below, a deep level stays put while those edges move, so its depth changes by that edge's shift.", "The level (+3/+1) takes more than one electron at once (negative U), and there the charge +2 lies 0.20 eV higher. It isn't known whether the defect can turn negative.", "At a charge of +3, it has 5 O at 1.79 to 2.00 Å, where Li had 4 O at 1.93 to 2.13 Å, and lies 0.3 Å off the site. At a charge of +1, it has 3 O at 1.92 to 2.04 Å, where Li had 4 O at 1.93 to 2.13 Å (of which 1 O is now 2.67 Å away), and one O atom has moved 0.7 Å away from the defect's site.", "At a charge of +3 the defect can capture an electron from the conduction-band bottom, which frees 3.08 eV. The atoms then move, by 2.8 amu^½ Å in mass-weighted distance, and give 1.19 eV to phonons, so the emission peaks at 1.89 eV. Of that relaxation, 0.39 eV is the correction for the cell's size, mostly for the ions' polarisation beyond it. The motion and its forces are only those within the cell. By the forces that set off that motion, the phonons' mean energy is 41 meV, and so the Huang–Rhys factor is 29. That makes the band 0.52 eV wide at half its height in the cold, and 0.64 eV at 300 K. The two states' parabolas cross 0.75 eV up, which is the classical barrier to capture without light. Any error in HSE06's gap passes into these energies. This capture is at the level (+3/+2), 2.59 eV above the valence-band top and 3.08 eV below the conduction-band bottom. That isn't among the levels above, since the state at a charge of +2 misses being stable by 0.20 eV where it comes nearest. In that state, with one unpaired electron and 37% of the atoms' spin on one Ge, it has 4 O at 1.87 to 2.28 Å, where Li had 4 O at 1.93 to 2.13 Å. Stiff modes rule the phonons' mean energy, so the Huang–Rhys factor is a lower bound. In our tests in GaN, this method's emission peaks were 0.15 to 0.9 eV too low.", "These further numbers aren't settled. With a calculated band mass of 0.53 free-electron masses, a hydrogen-like model would bind the electron at a charge of 0 by roughly 0.18 eV.", "No charge more negative than +1 was calculated. The defect may rearrange again to take more carriers, so which of those are stable isn't known.", "These numbers aren't settled, and are only for information. With the Fermi level at the valence-band top, the formation energy came out at 3.98 eV or less at a charge of 0. A bound isn't a run's energy, but that of the next charge with a weakly bound carrier added.", "O₂ is taken as no richer than at 1000 K and 1 bar, and all else is at 0 K. With the Fermi level less than 2.09 eV above the valence-band top its energy is below zero, so it would form until it had pushed the Fermi level back.", "The size correction reaches 3.4 eV, so the energy at a charge of +3 and +2 is less sure. Only the nearest neighbours are listed, so longer bonds may be left out. HSE06 often makes so wide a gap too narrow, by a few tenths of an eV or, in the widest, by over 2 eV, so levels may lie further from one edge or both than is given, and one just inside the true gap may be missed. The edges' error also passes into the formation energies of charged states, and of those with a shallow or localised carrier.", "The remaining notes are on the crystal's structure and ground state.", "The crystal lies 5 meV per atom above another structure of this formula, one built by analogy with a form of Li₂SnO₃, in space group C2/c."], "on_the_method": {"known_error": "This sort of defect wasn't checked systematically, but donors' levels deeper than 0.1 eV were 0.4 eV from measured ones on average, and anion vacancies' 0.6 eV; formation energies were 0.5 eV off for Schottky and Frenkel pairs, nearly all in halides, and a like calculation of neutral oxygen vacancies was 0.8 eV off."}}, "run_times": {"this_property": ["Our DFT code, r²SCAN single point (12 atoms, 96 k-points): 5 s on 4 vCPUs (Intel Xeon 6975P-C).", "Our DFT code, HSE06 single point with band energies (12 atoms, 48 k-points, bands at 3 k-points): 31 s on 16 vCPUs (AMD EPYC).", "Our DFT code, r²SCAN single point with band energies (12 atoms, 162 k-points, bands at 4 k-points): 13 s on 4 vCPUs (AMD EPYC).", "Our DFT code, r²SCAN DFPT Γ-point phonons, permittivity and Born charges with their ground state (12 atoms, 96 k-points, further k-points of its own for the field's response): 35 s on 4 vCPUs (AMD EPYC 9R45).", "pydefect, finite-size charge corrections, 16 runs: 2 to 4 s each on 4 vCPUs, summing to 40 s.", "Its runs, timed or not, include those on the perfect crystal, and any on an element, but not those behind its hull of competing phases."]}}